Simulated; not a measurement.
{"formula": "La2YCuS5", "space_group": "Pnma", "property": "refractive index and optical absorption", "method": {"name": "r²SCAN by independent particles, moved to HSE06's gap, without excitons, local fields, phonons or spin–orbit coupling", "program": "dft", "known_error": "In our tests on 54 crystals with direct gaps over 1.2 eV, it missed the refractive index measured below the gap by 3% on average, while Abbe numbers were about a quarter too high, and absorption near the edge was often only half the measured."}, "notes": ["r²SCAN misplaces the f levels of La, so the transitions from or to them are unreliable.", "The onsets share the error of HSE06's gap. In our tests on 80 compounds of Cu or Ag, HSE06 missed the measured gap by 0.35 eV on average, and was usually too narrow.", "The remaining notes are on the crystal's structure and ground state.", "r²SCAN puts Cu's and Ag's filled d levels too high, so such a compound's gap is typically 0.6 to 1.1 eV too narrow, and can close."], "caution": "Some of these results are doubtful; see the notes after them.", "values": {"refractive_index_at_long_wavelengths": 2.63, "electronic_permittivity": 6.94, "refractive_index_at_589_nm": 2.87, "refractive_index_at_589_nm_by_polarisation": {"along a": 2.84, "along b": 2.9, "along c": 2.88}, "birefringence_at_long_wavelengths": 0.041, "birefringence_at_589_nm": 0.059, "abbe_number": null, "onset_of_direct_absorption_at_1_per_μm_eV": 2.23, "onset_above_band_gap_eV": 0.71, "onset_of_direct_absorption_at_10_per_μm_eV": 3.17, "direct_absorption_at_589_nm_per_μm": 0.54, "efficiency_of_an_ideal_solar_cell_0.5_μm_thick_by_direct_absorption_percent": 15.7}, "structure": {"cell": {"a": 11.828, "b": 3.983, "c": 17.043}, "sites": [["La", "4c", 0.0253, 0.25, 0.1758], ["La", "4c", 0.3691, 0.25, 0.0997], ["Y", "4c", 0.3021, 0.25, 0.8648], ["Cu", "4c", 0.413, 0.25, 0.4993], ["S", "4c", 0.0111, 0.25, 0.6986], ["S", "4c", 0.0929, 0.25, 0.9278], ["S", "4c", 0.1139, 0.25, 0.4653], ["S", "4c", 0.2638, 0.25, 0.2705], ["S", "4c", 0.313, 0.25, 0.6128]], "relaxed_in": "r²SCAN", "starting_structure": "a guess, made by putting other elements into another crystal's structure, and relaxing or resizing it with learned potentials"}, "ground_state": {"method": "r²SCAN", "program": "dft", "energy_above_hull_meV_per_atom": 0, "magnetic_order": "none"}, "notes_on_the_results": {"notes": ["Every transition is moved up by 0.62 eV, which makes the least direct gap 1.52 eV, as in HSE06. That is also its band gap.", "The transition across r²SCAN's least direct gap, at Γ, is forbidden or nearly so: its Kane energy 2|p|²/m is under 0.01 eV. The first transition at that point whose mean Kane energy is 1 eV or more lies 1.67 eV higher.", "Direct absorption that is under 1 per μm, but can still matter in a thick piece, begins at the least direct gap of 1.52 eV.", "Some polarisation reaches 1 per μm at 2.18 eV, and at 2.27 eV all of them do, a spread of 0.09 eV. By axis, it is first reached at 2.27 eV along a, 2.23 eV along b and 2.18 eV along c.", "Up to 9 eV, the mean ε₂, smoothed by 0.1 eV, has a peak of 9.3 at 6.0 eV.", "Light of 589 nm lies above the direct gap, so the index there is the real part of a complex one, which we haven't tested and which can change fast with the wavelength. The mean index rises by 0.1515 from 656 to 486 nm, for an Abbe number of 12.4, which doesn't count, since the crystal absorbs at or near those wavelengths.", "Sunlight (AM1.5G) offers 28.3 mA/cm² above the band gap of 1.52 eV, of which a film 500 nm thick on a mirror, with no reflection at its front, absorbs 14.1. With only the radiative loss of a perfect absorber with that gap, a film's efficiency would be 15.7%."]}, "run_times": {"this_property": ["HSE06 single point with band energies (36 atoms, 10 k-points, bands at 3 k-points): 38 s on 32 vCPUs (AMD EPYC).", "r²SCAN single point with independent-particle optics (36 atoms, 40 k-points, 430 bands, k·p interpolation between the k-points): 2.0 min on 16 vCPUs (AMD EPYC).", "r²SCAN single point with independent-particle optics (36 atoms, 40 k-points, 1 k-point for the optics, 168 empty bands): 53 s on 16 vCPUs (AMD EPYC).", "Together these used 66 vCPU-minutes."]}}